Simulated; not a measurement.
{"material": "amorphous Nb₇₁Te₂₉ oxide", "nominal_atomic_percent": {"Nb": 21.16, "O": 70.19, "Te": 8.64}, "how_its_cells_were_made": "The learned potential PET-MAD-S 1.6 cooled 6 melts of about 104 atoms (starting temperature 3300 to 3900 K) at 73 to 87 K/ps, with its pressure corrected to DFT's, to 45% of their starting temperature, and then to 300 K in a few ps. VASP, in r²SCAN+rVV10 without spin, then relaxed each glass's atoms and volume at 0 K. Springs kept the hot anions from pairing. So fast a quench leaves more disorder than a real glass has, and the composition may really crystallise or unmix.", "cell": "Number 6 of 6. One cell's values scatter about the glass's.", "atoms_in_the_cell": {"Nb": 22, "O": 73, "Te": 9}, "structure": {"method": "A learned potential's quench, last relaxed in r²SCAN+rVV10 by our DFT code.", "cubic_cell_side_angstrom": 11.847, "positions_angstrom": {"Nb": [[6.42, 3.21, 10.05], [6.76, 4.1, 2.08], [6.79, 9.48, 7.33], [4.39, 3.33, 7.0], [10.31, 9.72, 8.17], [8.38, 9.84, 1.81], [1.56, 4.62, 4.68], [6.97, 0.78, 3.92], [2.12, 10.4, 3.11], [4.04, 0.77, 11.03], [10.22, 4.95, 1.68], [6.9, 7.55, 4.32], [3.53, 1.97, 2.79], [10.01, 7.69, 11.26], [10.5, 6.74, 5.02], [1.05, 11.63, 7.94], [4.34, 11.53, 5.97], [8.95, 4.94, 10.11], [0.39, 6.94, 9.15], [6.85, 11.22, 10.71], [4.01, 3.81, 0.39], [10.28, 2.41, 4.4]], "O": [[4.39, 1.57, 0.88], [10.51, 5.83, 3.37], [5.73, 2.92, 8.27], [6.51, 7.95, 8.04], [6.87, 9.03, 5.38], [8.46, 6.67, 11.06], [10.32, 1.61, 0.59], [0.51, 1.64, 8.4], [7.15, 2.51, 2.81], [11.74, 10.64, 6.87], [11.83, 3.98, 1.27], [2.39, 0.02, 11.77], [10.65, 6.58, 0.86], [9.6, 9.16, 0.55], [8.48, 6.82, 4.86], [0.66, 2.18, 11.05], [8.61, 1.21, 4.6], [0.91, 10.35, 1.63], [5.02, 1.32, 3.64], [9.85, 3.22, 2.83], [6.26, 11.73, 5.42], [4.44, 1.6, 6.35], [10.05, 5.92, 6.77], [3.18, 4.91, 5.85], [3.73, 5.5, 11.32], [3.6, 10.73, 4.51], [6.46, 5.45, 3.44], [7.33, 11.34, 2.67], [4.98, 10.25, 7.17], [6.96, 4.99, 9.75], [0.13, 3.31, 4.57], [7.08, 10.08, 0.34], [0.4, 5.97, 5.44], [6.1, 3.82, 0.2], [9.74, 4.3, 11.58], [2.9, 1.13, 9.43], [2.57, 11.66, 6.89], [11.18, 0.72, 4.25], [3.57, 9.77, 1.68], [1.38, 10.55, 9.34], [5.23, 7.93, 3.1], [6.11, 1.19, 10.62], [8.28, 5.05, 1.63], [8.81, 9.72, 7.11], [2.55, 2.99, 7.45], [2.74, 2.96, 4.08], [8.16, 2.82, 10.18], [9.66, 8.95, 9.7], [2.49, 3.13, 1.18], [0.53, 5.2, 8.49], [5.55, 6.7, 5.52], [9.76, 3.98, 8.62], [11.6, 8.17, 7.93], [0.12, 7.89, 10.8], [2.45, 0.45, 2.76], [10.42, 6.29, 9.72], [7.05, 10.56, 9.03], [4.21, 2.9, 10.57], [9.9, 10.46, 2.87], [4.08, 4.95, 8.5], [10.75, 8.51, 4.87], [2.42, 8.41, 3.5], [5.47, 3.95, 5.49], [8.67, 0.01, 11.01], [9.66, 3.29, 5.96], [4.84, 10.96, 10.81], [1.99, 5.43, 3.21], [0.65, 10.38, 4.26], [10.57, 11.43, 8.92], [11.46, 11.36, 11.43], [2.38, 7.06, 9.39], [7.81, 8.37, 2.68], [4.7, 3.89, 2.24]], "Te": [[1.84, 2.74, 9.23], [4.67, 5.38, 4.51], [4.12, 6.39, 9.61], [10.3, 0.88, 10.56], [10.91, 4.28, 7.18], [3.64, 7.95, 2.15], [0.28, 2.13, 1.04], [1.24, 10.37, 11.55], [10.65, 10.72, 4.61]]}}, "density": {"method": "The volume that VASP's r²SCAN+rVV10 gave after the learned potential's quench.", "known_error": "It was 4% from the measured density (root mean square) in 45 oxide glasses and dense films.", "g_per_cm3": 4.35}, "thermal_conductivity": {"method": "Calculated by the harmonic theory of Allen and Feldman, in r²SCAN+rVV10 without spin, by our plane-wave PAW DFT code. That relaxed the cell's atoms again at its volume, to 0.003 eV/Å, and found its force constants by perturbation theory, at 500 eV and Γ. They were interpolated to 4×4×4 wavevectors, with the long-ranged forces of the Born charges. A mode's diffusivity sums its couplings to the others by the heat flux, and we gave that sum's delta function a Gaussian's standard deviation of 0.97 meV, which is four spacings of the lower half of the modes. The modes have Bose–Einstein statistics, and the structure is frozen at every temperature. Anharmonicity, the long free paths of sound waves, any electrons' heat and a film's interfaces are left out.", "known_error": "It usually reads low, and it failed its check on films. For about 55 bulk oxide glasses at room temperature, it gave a median 0.8 of the measured value, and 0.65 to 1.1 for eight in ten. About a quarter of those were measured as diffusivities, which we multiplied by our own heat capacities. For 19 oxide and nitride films the median was 0.8 too, but that range was 0.5 to 1.6, and it predicted the changes between one laboratory's films no better than assuming none. In–Zn and In–Ga–Zn oxides read 0.45 to 0.75, and no oxide of Hf or Zr could be checked. Other temperatures are nearly unchecked, and the cold values can be much lower still, as Si₃N₄'s was at 100 K.", "at_300_k_w_per_m_k": 0.637, "along_x_y_and_z_at_300_k_w_per_m_k": [0.681, 0.596, 0.632], "by_temperature_w_per_m_k": {"100 K": 0.36, "150 K": 0.471, "200 K": 0.545, "250 K": 0.598, "300 K": 0.637, "400 K": 0.687, "500 K": 0.716, "600 K": 0.735}}, "dielectric_response": {"method": "Perturbation theory in r²SCAN+rVV10 by our DFT code, on a shifted 2×2×2 mesh, with the ions' part from the harmonic modes at Γ. One soft mode can dominate that part in a cell.", "known_error": "These weren't themselves checked against measurements. In 356 oxide cells both constants were a median 2% above those of a method in VASP, whose static constant erred by about 25% against measured oxides. That one was 1.6 to 1.8 times too high for five of nine films with much La or Zr, and only 0.4 to 0.6 of the four highest measured constants, those of Nb₂O₅, SrTa₂O₆, LaLuO₃ and a bismuth borate.", "electronic_dielectric_constant": 4.27, "static_dielectric_constant": 28.5, "mean_born_charges_e": {"Nb": 6.15, "O": -2.42, "Te": 4.57}}, "run_times": ["r²SCAN+rVV10 relaxation, perturbation theory with a field and Allen–Feldman sums in our DFT code (104 atoms): 859 s on 16 vCPUs (AMD EPYC)."]}